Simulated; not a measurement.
{"formula": "La3AlSn", "space_group": "C2/m", "property": "Mössbauer parameters", "of": {"nucleus": "119Sn"}, "method": {"name": "r²SCAN", "program": "dft", "known_error": "In our tests its isomer shifts missed 27 measured ones by 0.12 mm/s on average, and its splittings were typically a quarter off, and too large for tin(II)."}, "notes": ["The parameters are for atoms at rest. Velocities are for the γ ray of 23.87 keV. The splitting has the sign of eQVzz, for the excited level's tabulated quadrupole moment Q of −132 mb (Stone, IAEA, INDC(NDS)-0833, 2021).", "The hyperfine field rests on the calculated magnetic order, leaves out its orbital and dipolar parts, and isn't given as a value. At Sb in Pd₂MnSb it was 15% too large (Phys. Rev. C 13, OSTI 7362589).", "The isomer shift is against CaSnO₃ or SnO₂, from the density at the nucleus by a straight line that is fitted to the measured shifts of 27 sites. How well it ranks similar crystals hasn't been tested.", "Spin–orbit coupling is left out, which can move the gradients at and beside Sn. In our tests it moved some heavy elements' by next to nothing, and Bi's in Bi₂Se₃ by over half.", "The gradients are those of the magnetic state, whose order, uneven filling of the orbitals or slight distortion can give a site a gradient or an asymmetry that the structure's symmetry forbids.", "The remaining notes are on the crystal's structure and ground state.", "r²SCAN can give a metal moments that are too large, or that the real one lacks, and can choose the wrong order."], "caution": "The crystal's structure or ground state is in some doubt; see the notes after the results.", "structure": {"cell": {"a": 16.828, "b": 4.371, "c": 9.03, "beta": 95.67}, "sites": [["La", "4i", 0.0472, 0, 0.1741], ["La", "4i", 0.2382, 0, 0.8125], ["La", "4i", 0.4051, 0, 0.4456], ["Al", "4i", 0.2136, 0, 0.4342], ["Sn", "4i", 0.3931, 0, 0.0768]], "relaxed_in": "r²SCAN", "starting_structure": "a calculated one from the Alexandria database"}, "values": {"sites": {"Sn": {"isomer_shift_mm_per_s": 1.91, "quadrupole_splitting_mm_per_s": 0.27, "Vzz_1e21_V_per_m2": -3.03, "asymmetry": 0.63, "Vzz_axis": "at 21° to its shortest bond (to La)", "contact_hyperfine_field_T": null}}}, "ground_state": {"method": "r²SCAN", "program": "dft", "energy_above_hull_meV_per_atom": 78, "magnetic_order": "ferromagnetic", "kind_of_order_is_decided_in_this_method": false}, "notes_on_the_results": {"notes": ["At Sn the calculation gives a contact hyperfine field of +0.8 T, counted as positive along the crystal's net spin moment.", "By Löwdin's projections, Sn's valence shell holds 1.39 s and 3.13 p electrons, of which the p orbital along the axis of Vzz holds 1.09 electrons, and the two across it 1.02 each on average. These counts move charge from anions to cations, so they compare only between sites with like neighbours, and to about 0.03 electron. In our tests an imbalance of under 0.2 electron followed the gradient poorly. In a few test crystals an s electron was worth about +3.6 mm/s of shift, and a p electron −0.4.", "The remaining notes are on the crystal's structure and ground state.", "The magnetic order is undecided, since the lowest states are too close to rank with confidence."]}, "run_times": {"this_property": ["r²SCAN single point with electric field gradients, 2 runs (10 atoms, spin-polarised): 96 s (1,250 k-points) and 2.6 min (600 k-points) on 16 vCPUs.", "r²SCAN single point (10 atoms, 288 k-points, spin-polarised): 83 s on 16 vCPUs (Intel Xeon).", "Together these used 90 vCPU-minutes."]}}